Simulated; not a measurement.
{"property": "capture of carriers at a defect's level", "host": "monoclinic HfO₂", "formula": "HfO2", "space_group": "P2_1/c", "defect": "Ti on a site of Hf next to Y on a site of Hf", "symbol": "Ti_Hf–Y_Hf", "level": "(0/-1)", "series": ["Capture at the levels of Ti_Hf–Y_Hf in monoclinic HfO₂", "Capture at the (0/-1) level of Ti_Hf in monoclinic HfO₂, alone and with a neighbouring defect", "Capture at the (0/-1) level of Y_Hf in monoclinic HfO₂, alone and with a neighbouring defect"], "method": "Every value is calculated by DFT, and not measured, in our plane-wave PAW DFT code. Each is under its method's name: the screened hybrid HSE06; DD-r²SCAN, which is r²SCAN with a share of 1/ε∞ = 0.22 of unscreened exact exchange; the middle-range hybrid HISS; or plain r²SCAN, whose gap is too narrow. The cell has 144 sites, on r²SCAN's lattice, with one mean-value k-point and smooth cutoffs centred on 510 eV (HSE06 and HISS) and 540 eV (DD-r²SCAN and r²SCAN). Each charge's start came from a search of many sites, shapes and spins in r²SCAN and HSE06, on an earlier build. HSE06 relaxed those starts. To find two states that a downhill path joins, one charge's structure is then given the other charge and relaxed. Each method relaxed both states at those spins, and followed each along the line through the minima, with closed shells kept unpolarised. Lower electronic states were searched for at both minima's structures, and not at the other points. The points take a looser SCF tolerance than the default, which moved a test's energy by under 0.2 meV. Where the carrier leaves its orbital on the defect, the difference of the two curves is extended as a straight line. Levels have Kumagai and Oba's correction (Phys. Rev. B 89, 195205), and count from that method's own band edges. The ions beyond the cell are added, as a second vibration that a point charge displaces, to the relaxation energies, Huang–Rhys factors, light, barriers and cross-sections. Cross-sections follow Alkauskas, Yan and Van de Walle (Phys. Rev. B 90, 075202), on each method's anharmonic curves. All take HSE06's electron–phonon coupling with the bands within 26 meV of the edge, uncorrected for the cell's charge, and a point charge's Sommerfeld factor at HSE06's harmonic mean mass. That analysis is by our own code. There is no spin–orbit coupling, dispersion term, vibrational entropy or narrowing of the gap by vibrations.", "lab_check": {"result": "This kind missed most of the marks that were set before it was compared with measurements. Only its levels passed. The figures are HSE06's, mostly for Si, Ge and GaN, and no gate oxide or silicon nitride was checked.", "levels": "Passed in HSE06 and DD-r²SCAN, and missed in the other two. 55 of 57 were found, and missed by 0.13 eV on average (10% of the gap), and by up to 0.67. DD-r²SCAN's missed by 0.13, HISS's by 0.18 and r²SCAN's by 0.28. Differences within a host missed by 0.14 eV, which is 90% of their mean size, though those over 0.2 eV had the right sign in 93% of pairs. The only three in oxides (Ga₂O₃ and ZnO) were all about 0.4 eV too shallow (34 to 71% of their depth). HSE06's gaps of GaN and AlN are 8% too narrow, and the other hybrids' 5 to 16% too wide. Oxides' gaps may be further off.", "relaxation_energies": "Missed. 20 were too large by 0.17 eV on average (53% of the measured mean), as an offset and not a factor, and the other hybrids' were larger still. In GaN about 0.07 eV of that comes from how the measured ones are defined. Changes within a host were good to 28%, and those over 0.1 eV had the right sign in 96% of pairs. Ten phonon energies were 37% too low, largely as they leave out the ions beyond the cell.", "light": "Missed. All 16 energies were too low, by 0.45 eV on average (17%; DD-r²SCAN's missed by 12% and HISS's by 11%) and by up to 1.3 in ZnO, though changes over 0.2 eV within a host all had the right sign. Ten widths in GaN were within 11% on average, but their order was unreliable.", "cross_sections": "Missed badly. 30 of 44 got a value. The 16 that release under three times their relaxation energy were off by a median factor of 10, and by up to 10⁵. The other 14 were off by a median factor of about 6,000, and by up to 10¹⁰ or more, nearly all too low, as were all 7 at attractive centres.", "barriers": "Missed. The cross-sections' own had a value for only 11, which missed by 0.02 eV on average, or as much as their size. Of the 16 classical barriers on the curves, 8 were under 0.1 eV, and the rest were 0.12 to 2.3 eV. So a high barrier or a small cross-section here doesn't show that the real capture is slow."}, "known_error": "A random sample, of 69 levels of 25 defects, was repeated in HSE06 in a cell about twice as large, at one k-point. In gaps over 2 eV the levels moved by 0.3% of the gap on average, the relaxation energies by 1.5% of their mean and the barriers by 5% of theirs. In narrower gaps those were 1.3%, 7% and 27%, the last mostly in a few cases. Cross-sections typically moved under twofold, but at worst by over 10⁵ (in Ge). By the later, fuller set of those repeats, about one in nine distances between the minima, and one in seven Huang–Rhys factors, moved by 10% or more. Searching 26 crossings in all coordinates changed their barriers by about 20% of their mean, and lowered 5 by over 0.1 eV. In a small cell, VASP's HSE06 repeated 172 sums of the two relaxation energies to 0.3% of their mean in the wider gaps, and to 0.5% in the narrower. In one more it ended in another electronic state, and was 55% higher. A barrier that rests on an extended curve is rough. Searching 61 defects again, with three times the random moves, found a lower state at 7 of their 183 stable charges (4%).", "definitions": "Q is the mass-weighted distance along the straight line from the higher charge's minimum (x = 0) to the lower's (x = 1). A charge's relaxation energy is its energy at the other's structure above its own minimum. Its phonon energy is from the cell's curvature along Q about that minimum, and its Huang–Rhys factor counts the phonons in its relaxation. A barrier on the curves is the least classical energy at which the two states meet, with the carrier at its band's edge. Tunnelling or a crossing off the line can make a real activation energy far lower, and a repulsive centre's field adds to it. Marcus's is (released − λ)²/4λ, for the mean relaxation energy λ, where the two are within twofold. A capture is inverted if it releases more than the final charge's relaxation energy. Light's energies are vertical ones, between the level and that band's edge. They're given where they lie in the gap and both charges keep the carrier on the defect, and don't show that it glows. A width is at half height, for a Gaussian. It takes one vibration along the line for all those in the cell, and so is narrower than they would give wherever soft and stiff ones both take part. A cross-section is for direct capture by many phonons alone, into one final structure, and is the coefficient over √(3kT/m), with the density-of-states mass. It leaves out capture through excited or hydrogen-like states, other vibrations, Auger capture and light, so a real one can be far larger. The carrier is taken to be in its band, though many oxides trap holes by themselves. A host's atom between the sites, with an empty site beside it, has sometimes just swung aside by about 1 Å, with its bonds whole. A small v is a vacancy.", "notes_with_values_in_HSE06_unless_they_name_another_method": ["In this host HSE06 traps a hole with no defect, about 0.11 eV from its band's edge. So a defect binds one only by as much as its level is deeper than that.", "Some of these results are doubtful; see the notes after them."], "band_gap_eV": {"HSE06": 5.72, "DD-r²SCAN": 6.58, "HISS": 6.58, "r²SCAN": 4.59}, "level_above_valence_band_eV": {"HSE06": 0.69, "DD-r²SCAN": 1.16, "HISS": 1.17, "r²SCAN": 0.06}, "distance_between_the_minima_u½Å": {"HSE06": 3.15, "DD-r²SCAN": 3.24, "HISS": 3.28, "r²SCAN": 2.94}, "longest_move_of_an_atom_Å": {"HSE06": 0.28, "DD-r²SCAN": 0.24, "HISS": 0.23, "r²SCAN": 0.22}, "part_of_each_relaxation_energy_from_ions_beyond_the_cell_eV": 0.28, "states": [{"charge": 0, "net_spin_μB": 1, "structure_in_HSE06": "One Ti lies on a 7-fold site of Hf, with 6 O at 1.84 to 2.15 Å. One Y lies on a 7-fold site of Hf, with 7 O at 2.14 to 2.45 Å. Those two atoms are 3.86 Å apart.", "relaxation_is_a_rough_one_from_an_extended_curve_in": "HSE06, DD-r²SCAN and r²SCAN", "relaxation_energy_eV": {"HSE06": 1.12, "DD-r²SCAN": 1.26, "HISS": 1.36, "r²SCAN": 0.92}, "phonon_energy_meV": {"HSE06": 29, "DD-r²SCAN": 29, "HISS": 30, "r²SCAN": 25}, "Huang_Rhys_factor": {"HSE06": 33.0, "DD-r²SCAN": 37.0, "HISS": 39.0, "r²SCAN": 29.0}}, {"charge": -1, "net_spin_μB": 0, "structure_in_HSE06": "One Ti lies on a 7-fold site of Hf, with 7 O at 1.80 to 2.50 Å. One Y lies on a 7-fold site of Hf, with 7 O at 2.16 to 2.35 Å. Those two atoms are 3.80 Å apart.", "relaxation_energy_eV": {"HSE06": 1.38, "DD-r²SCAN": 1.38, "HISS": 1.45, "r²SCAN": 1.05}, "phonon_energy_meV": {"HSE06": 31, "DD-r²SCAN": 30, "HISS": 31, "r²SCAN": 28}, "Huang_Rhys_factor": {"HSE06": 38.0, "DD-r²SCAN": 40.0, "HISS": 41.0, "r²SCAN": 31.0}}], "electron_capture": {"reaction": "Ti_Hf–Y_Hf(0) + e⁻ → Ti_Hf–Y_Hf(-1)", "centre": "neutral", "energy_released_eV": {"HSE06": 5.03, "DD-r²SCAN": 5.42, "HISS": 5.41, "r²SCAN": 4.52}, "barrier_on_the_curves_eV": {"HSE06": "over 2.5", "DD-r²SCAN": "over 2.5", "HISS": "over 2.5", "r²SCAN": "over 2.5"}, "Marcus's_barrier_eV": {"HSE06": "over 2.5", "DD-r²SCAN": "over 2.5", "HISS": "over 2.5", "r²SCAN": "over 2.5"}, "emitted_light_eV": {"HSE06": 3.66, "DD-r²SCAN": 4.04, "HISS": 3.95, "r²SCAN": 3.47}, "its_width_at_0_K_eV": {"HSE06": 0.56, "DD-r²SCAN": 0.55, "HISS": 0.57, "r²SCAN": 0.51}, "doubts_on_the_cross_section": "In HSE06 the capture releases over three times its relaxation energy, where one vibration gives far too little, and other routes usually take over.", "direct_multiphonon_cross_section_at_300_K_cm²": {"HSE06": "under 1e-24", "DD-r²SCAN": "under 1e-24", "HISS": "under 1e-24", "r²SCAN": "under 1e-24"}, "in_HSE06": {"coupling_eV_per_u½Å": 0.0073, "coupling_taken_at": "Ti_Hf–Y_Hf(0)", "Sommerfeld_factor_at_300_K": 1.0}}, "hole_capture": {"reaction": "Ti_Hf–Y_Hf(-1) + h⁺ → Ti_Hf–Y_Hf(0)", "centre": "attractive", "energy_released_eV": {"HSE06": 0.69, "DD-r²SCAN": 1.16, "HISS": 1.17, "r²SCAN": 0.06}, "barrier_rests_on_an_extended_curve_in": "HSE06, DD-r²SCAN and r²SCAN", "barrier_on_the_curves_eV": {"HSE06": 0.05, "DD-r²SCAN": 0.0, "HISS": 0.01}, "Marcus's_barrier_eV": {"HSE06": 0.06, "DD-r²SCAN": 0.0, "HISS": 0.01, "r²SCAN": 0.22}, "absorbed_light_that_frees_the_carrier_eV": {"HSE06": 2.06, "DD-r²SCAN": 2.54, "HISS": 2.62, "r²SCAN": 1.12}, "doubts_on_the_cross_section": "An attractive centre often captures much faster through its hydrogen-like states. A value over 1.4e-14 cm² passes what s-wave scattering allows at 300 K, so it only shows that the capture is very fast.", "direct_multiphonon_cross_section_at_300_K_cm²": {"HSE06": 2.3e-15, "DD-r²SCAN": 1.4e-14, "HISS": 1.2e-14, "r²SCAN": 3.7e-18}, "its_range_among_the_hybrids_in_decades": 0.8, "in_HSE06": {"coupling_eV_per_u½Å": 0.0053, "coupling_taken_at": "Ti_Hf–Y_Hf(0)", "Sommerfeld_factor_at_300_K": 15.0, "coefficient_at_300_K_cm³_per_s": 1.5e-08, "cross_section_cm²": {"150 K": 3e-15, "450 K": 2e-15}, "its_activation_energy_near_300_K_eV": -0.01}}, "agreement_between_methods": {"the_level_lies": {"in the gap's lower half": "HSE06, DD-r²SCAN, HISS and r²SCAN"}, "the_lower_barrier_on_the_curves_is": {"the hole's": "HSE06, DD-r²SCAN, HISS and r²SCAN"}, "the_electron's_capture_is": {"inverted": "HSE06, DD-r²SCAN, HISS and r²SCAN"}, "the_hole's_capture_is": {"not inverted": "HSE06, DD-r²SCAN, HISS and r²SCAN"}, "range_of_λ_among_the_hybrids_as_percent_of_its_mean": 12}, "atoms_in_HSE06": {"orbital_that_takes_the_carrier": "By Löwdin's projections at x = 0.5 and one k-point, which can make like atoms differ, it has 53% on O13 (mostly p) and 19% on O2 (mostly p), and 10% on the half of the atoms that is furthest from the defect.", "bonds_and_near_distances_that_change_most_Å_from_0_to_-1": ["O13–Ti1 2.801 → 2.504", "O2–Y1 2.453 → 2.247", "O5–Ti1 2.072 → 2.278", "O2–O13 2.28 → 2.48", "Hf1–O13 2.158 → 2.069", "O4–Hf2 2.405 → 2.318", "O1–Ti1 1.836 → 1.904"], "columns": "atom | place at x = 0, in Å from the defect's middle | move to x = 1, in Å | moments at x = 0 and 1, in μB | Bader charges likewise", "nearest_atoms": ["Ti1 | 1.37 -1.33 -0.30 | -0.01 0.14 0.14 | -0.01 0.00 | 2.43 2.42", "Y1 | -1.37 1.33 0.30 | -0.05 0.02 0.00 | 0.01 0.00 | 2.27 2.26", "O1 | -0.21 -2.27 -0.41 | 0.02 0.00 0.01 | 0.01 0.00 | -1.27 -1.30", "O2 | 0.72 0.11 0.69 | -0.27 0.04 -0.07 | 0.24 0.00 | -1.18 -1.26", "O3 | 0.69 -0.56 -1.97 | 0.01 0.00 0.02 | 0.00 0.00 | -1.32 -1.32", "O4 | 2.12 -2.49 1.23 | -0.04 -0.07 0.00 | 0.02 0.00 | -1.38 -1.39", "O5 | 2.51 -2.73 -1.32 | 0.03 -0.02 -0.01 | 0.00 0.00 | -1.39 -1.39", "O6 | -0.20 2.97 -0.45 | -0.02 0.02 0.01 | 0.00 0.00 | -1.37 -1.37", "O7 | 2.98 -0.12 -1.04 | -0.02 0.00 0.00 | 0.01 0.00 | -1.40 -1.39", "O8 | -2.13 -0.16 -1.16 | -0.02 0.01 0.00 | 0.00 0.00 | -1.42 -1.42", "O9 | -0.63 2.06 2.28 | 0.00 0.01 0.00 | 0.00 0.00 | -1.37 -1.37", "O10 | -3.02 2.54 1.35 | -0.03 0.02 0.01 | 0.00 0.00 | -1.41 -1.42", "O11 | -2.57 -0.22 1.55 | -0.03 0.00 0.01 | 0.00 0.00 | -1.41 -1.41", "O12 | -2.59 2.47 -1.35 | -0.02 0.01 -0.01 | 0.00 0.00 | -1.41 -1.42", "O13 | 2.77 0.03 1.71 | -0.05 -0.09 -0.09 | 0.63 0.00 | -0.95 -1.38", "Hf1 | 3.25 -1.66 2.96 | -0.01 0.07 -0.05 | 0.01 0.00 | 2.76 2.76", "Hf2 | 1.00 -4.21 2.50 | 0.02 0.02 0.00 | 0.00 0.00 | 2.76 2.76", "O14 | 4.42 2.07 2.19 | 0.03 0.02 0.01 | 0.04 0.00 | -1.34 -1.36"]}, "curves_in_HSE06": {"columns": "x | Q in u½Å | the cell's energy in eV above its own minimum, of Ti_Hf–Y_Hf(0) | of Ti_Hf–Y_Hf(-1). Brackets mark a point that the curve leaves out, as one charge's electrons are changing their state there or before it, and a dash one that wasn't obtained.", "points": ["-1.52 | -4.80 | 2.615 | 6.954", "-1.14 | -3.58 | 1.412 | 4.956", "-0.76 | -2.40 | 0.612 | 3.350", "-0.39 | -1.21 | 0.152 | 2.079", "0.00 | 0.00 | 0.000 | 1.094", "0.25 | 0.79 | 0.060 | 0.622", "0.50 | 1.58 | 0.231 | 0.280", "0.75 | 2.36 | 0.489 | 0.071", "1.00 | 3.15 | (0.551) | 0.000", "1.35 | 4.26 | (0.690) | 0.149", "1.70 | 5.37 | (1.137) | 0.614", "2.05 | 6.45 | (1.917) | 1.417", "2.39 | 7.55 | (3.095) | 2.620"]}, "host_crystal": {"primitive_cell_Å": ["5.1136 0.0000 -0.0068", "0.0000 5.1816 0.0000", "-0.8647 0.0000 5.2237"], "supercell_matrix": [[-1, 2, -1], [1, 2, 1], [2, -1, -1]], "nearest_image_Å": 12.4, "means_over_directions_in_r²SCAN": {"optical_permittivity": 4.55, "static_permittivity": 17.6, "mean_longitudinal_optical_phonon_meV": 83}, "masses_of_one_band_and_valley_in_HSE06": {"electron": {"density_of_states": 1.6, "harmonic_mean": 1.3}, "hole": {"density_of_states": 3.1, "harmonic_mean": 2.7}}}, "notes_on_the_results": {"notes_with_values_in_HSE06_unless_they_name_another_method": ["The search for starts, in HSE06 or r²SCAN, met a state a little under its own lowest Ti_Hf–Y_Hf(0), at this charge or another, in which the host had rearranged further or another defect had formed. That state wasn't taken as a start."]}, "run_times": ["HSE06 relaxation and search for lower electronic states in our DFT code, 3 runs (144 atoms): 40 to 52 s each on one H100.", "HSE06 in our DFT code: both charges' relaxations, the points of both curves, and the searches for lower electronic states (144 atoms): 254 s on one H100.", "HSE06 relaxation of the perfect supercell, and band edges in the primitive cell, in our DFT code (144 atoms): 19 s on one H200.", "HSE06 electron–phonon couplings with the band edges in our DFT code (144 atoms): 117 s on one H100.", "DD-r²SCAN in our DFT code: both charges' relaxations, the points of both curves, and the searches for lower electronic states (144 atoms): 392 s on one H100.", "DD-r²SCAN relaxation of the perfect supercell, and band edges in the primitive cell, in our DFT code (144 atoms): 17 s on one H200.", "HISS in our DFT code: both charges' relaxations, the points of both curves, and the searches for lower electronic states (144 atoms): 365 s on one H100.", "HISS relaxation of the perfect supercell, and band edges in the primitive cell, in our DFT code (144 atoms): 49 s on one H200.", "r²SCAN in our DFT code: both charges' relaxations, the points of both curves, and the searches for lower electronic states (144 atoms): 1,433 s on 32 vCPUs (Intel Xeon 6975P-C).", "r²SCAN relaxation of the perfect supercell, and band edges in the primitive cell, in our DFT code (144 atoms): 20 s on 32 vCPUs (AMD EPYC)."]}